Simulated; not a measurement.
{"formula": "Fe7Ga", "space_group": "I4/mmm", "property": "plasma frequency and Fermi velocity", "method": {"name": "r²SCAN", "program": "The DFT code and BoltzTraP2 26.3.1", "known_error": "In our tests on 28 metals, its plasma frequencies missed the measured ones by 13% in the median and were mostly too high, most of all in the magnets Fe and FeSn, at 1.7 and 2.6 times the measured."}, "notes": ["BoltzTraP2 interpolated the bands from 525 irreducible k-points. The sums over the Fermi surface are at 300 K, without spin–orbit coupling. The plasma frequency is Drude's, unscreened. All electrons are taken to have one mean free path λ, which isn't calculated. Correlations that make electrons heavier are left out.", "These are the figures of the magnetic order that is given, and can change much with that order.", "The remaining notes are on the crystal's structure and ground state.", "r²SCAN puts the magnetic metals Cr, Fe and Co too low in energy beside many of their compounds, so one that has been made can seem unstable, most of all where that element is among its competing phases.", "r²SCAN can give a metal moments that are too large, or that the real one lacks, and can choose the wrong order."], "structure": {"cell": {"a": 4.062, "c": 11.517}, "sites": [["Fe", "2a", 0, 0, 0], ["Fe", "4e", 0, 0, 0.2511], ["Fe", "8g", 0, 0.5, 0.1282], ["Ga", "2b", 0, 0, 0.5]], "relaxed_in": "r²SCAN", "starting_structure": "a calculated one from the Alexandria database"}, "values": {"plasma_frequency_eV": 4.66, "rms_fermi_velocity_1e5_m_per_s": 4.28, "resistivity_times_mean_free_path_1e-16_ohm_m2": 12.8, "lowest_plasma_frequency_eV": 4.39, "highest_plasma_frequency_eV": 4.78, "resistivity_times_mean_free_path_along_best_axis_1e-16_ohm_m2": 11.6, "resistivity_times_mean_free_path_along_worst_axis_1e-16_ohm_m2": 15.8, "spin_polarisation_of_current_percent": 76}, "ground_state": {"method": "r²SCAN", "program": "dft", "energy_above_hull_meV_per_atom": 3, "magnetic_order": "ferromagnetic"}, "notes_on_the_results": {"notes": ["The plasma frequency is 4.78 eV in the ab plane and 4.39 along c, with a root mean square of 4.66.", "The resistivity times λ is 11.6 × 10⁻¹⁶ Ω m² in the ab plane and 15.8 along c, with a harmonic mean of 12.8.", "The mean plasma frequency is 4.37 eV for the majority spin and 1.61 eV for the minority spin, which add in squares. In these sums the two spins have 0.17 and 0.37 states per eV and atom, with root-mean-square velocities of 7.13 and 1.79 × 10⁵ m/s. With one relaxation time, the current's spin polarisation is 76%, in favour of the majority spin."]}, "run_times": {"this_property": ["r²SCAN single point with band energies, 6 runs (8 atoms, 864 k-points, spin-polarised): from 12 s (bands at 87 k-points) to 18 s (bands at 262 k-points) on 16 vCPUs (AMD EPYC), summing to 94 s.", "BoltzTraP2, band interpolation and Boltzmann transport, 3 runs (8 atoms): from 27 s (13 bands, 87 irreducible k-points) to 33 s (14 bands, 525 irreducible k-points) on 4 vCPUs (Intel Xeon), summing to 87 s.", "Together these used 31 vCPU-minutes."]}}